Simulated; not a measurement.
{"material": "amorphous Ge₁₆Sb₁₆Se₆₈", "nominal_atomic_percent": {"Ge": 16.0, "Sb": 16.0, "Se": 68.0}, "how_its_cells_were_made": "A learned potential (a NEP) cooled 6 melts of about 100 atoms (starting temperature 1200 K) at 0.7 K/ps, under 0.3 GPa, and another, PET-MAD, annealed them. VASP, in r²SCAN+rVV10 without spin, then relaxed each glass's atoms and volume at 0 K. The melts were cooled under a load, which was chosen to bring six trial glasses near their measured densities. So fast a quench leaves more disorder than a real glass has, and the composition may really crystallise or unmix.", "cell": "Number 2 of 6. One cell's values scatter about the glass's.", "atoms_in_the_cell": {"Ge": 16, "Sb": 16, "Se": 68}, "structure": {"method": "A learned potential's quench, last relaxed in r²SCAN+rVV10 by our DFT code.", "cubic_cell_side_angstrom": 14.492, "positions_angstrom": {"Ge": [[1.96, 8.63, 7.59], [14.44, 13.89, 6.34], [10.01, 12.2, 2.37], [12.57, 6.78, 12.75], [2.05, 6.23, 4.96], [6.86, 5.9, 10.09], [9.91, 8.84, 7.04], [7.87, 0.08, 8.75], [7.15, 4.98, 2.59], [12.3, 3.93, 11.43], [9.94, 8.28, 10.59], [13.28, 1.97, 4.16], [2.2, 2.96, 3.61], [7.17, 11.99, 6.32], [1.27, 8.31, 12.01], [5.45, 2.74, 8.98]], "Sb": [[8.27, 5.07, 13.44], [10.63, 0.66, 12.42], [14.03, 7.18, 3.05], [14.4, 14.4, 12.77], [2.48, 1.05, 8.56], [2.38, 14.09, 1.67], [10.95, 2.16, 7.2], [6.31, 11.42, 3.21], [10.1, 11.65, 13.59], [2.03, 10.09, 1.84], [11.72, 11.69, 5.35], [9.5, 5.76, 5.79], [3.99, 0.95, 12.19], [2.12, 11.74, 12.83], [6.22, 9.67, 11.44], [0.78, 11.36, 9.14]], "Se": [[10.48, 13.59, 4.24], [6.46, 1.54, 2.21], [6.66, 7.81, 13.19], [4.34, 1.74, 0.95], [6.34, 3.1, 3.88], [3.16, 9.33, 13.09], [6.14, 5.04, 0.5], [10.46, 2.76, 10.63], [8.47, 1.3, 6.79], [10.88, 4.7, 7.69], [0.11, 9.64, 3.53], [12.73, 1.44, 13.96], [6.79, 7.07, 3.78], [7.55, 8.97, 0.6], [3.41, 7.96, 5.84], [14.16, 12.83, 4.19], [13.56, 0.05, 2.7], [6.31, 12.8, 8.35], [14.32, 1.76, 6.28], [5.84, 10.24, 5.51], [3.31, 13.8, 10.3], [8.04, 7.45, 7.18], [12.77, 6.08, 10.51], [14.2, 9.77, 11.08], [11.97, 12.62, 12.13], [14.26, 6.45, 5.55], [4.08, 13.03, 13.94], [11.98, 4.68, 13.7], [8.73, 10.36, 3.16], [9.68, 13.55, 9.95], [6.93, 13.57, 4.6], [8.25, 13.27, 11.82], [13.79, 0.72, 10.3], [8.66, 2.41, 13.89], [12.53, 13.01, 7.49], [1.03, 6.71, 8.69], [5.8, 8.37, 2.09], [2.06, 13.22, 7.07], [2.95, 4.14, 5.53], [1.75, 1.72, 13.31], [10.93, 7.86, 5.1], [10.92, 8.5, 12.78], [3.38, 3.74, 1.66], [9.45, 11.21, 7.07], [0.53, 11.65, 0.41], [14.29, 2.98, 10.52], [9.73, 2.59, 1.55], [0.07, 7.42, 13.89], [6.23, 4.49, 11.9], [11.77, 11.15, 1.26], [8.58, 10.17, 10.48], [3.54, 3.12, 10.34], [11.07, 2.68, 4.56], [2.23, 6.57, 10.66], [2.04, 6.5, 2.58], [9.52, 4.86, 2.1], [5.53, 7.83, 9.76], [9.21, 6.01, 10.47], [14.47, 3.53, 2.86], [0.08, 9.99, 7.04], [11.5, 8.72, 8.8], [3.08, 12.07, 3.22], [9.03, 13.54, 0.69], [6.33, 4.75, 8.06], [3.09, 10.12, 9.03], [6.94, 1.52, 10.38], [2.71, 0.75, 4.1], [4.67, 1.47, 7.16]]}}, "density": {"method": "The volume that VASP's r²SCAN+rVV10 gave after the learned potential's quench.", "known_error": "It was about 4% under the measured density in 32 chalcogenide glasses and films.", "g_per_cm3": 4.63}, "thermal_conductivity": {"method": "Calculated by the harmonic theory of Allen and Feldman, in r²SCAN+rVV10 without spin, by our plane-wave PAW DFT code. That relaxed the cell's atoms again at its volume, to 0.003 eV/Å, and found its force constants by perturbation theory, at 300 eV and Γ. They were interpolated to 4×4×4 wavevectors, with the long-ranged forces of the Born charges. A mode's diffusivity sums its couplings to the others by the heat flux, and we gave that sum's delta function a Gaussian's standard deviation of 0.38 meV, which is four spacings of the lower half of the modes. The modes have Bose–Einstein statistics, and the structure is frozen at every temperature. Anharmonicity, the long free paths of sound waves, any electrons' heat and a film's interfaces are left out.", "known_error": "It usually reads low, and it failed its check on changes. For about 35 chalcogenide glasses and films at room temperature, it gave a median of about 0.75 of the measured value, and 0.6 to 1.15 for eight in ten. Most bulk selenides read about 0.7, as did Ge₂Sb₂Te₅, the best-measured film, while one laboratory's films and two Te-rich glasses mostly read high. It followed the changes among bulk Ge–Ga–Se glasses, but among like tellurides it did worse than assuming none. Other temperatures are unchecked, and many such glasses soften or crystallise below 600 K.", "at_300_k_w_per_m_k": 0.144, "along_x_y_and_z_at_300_k_w_per_m_k": [0.126, 0.16, 0.148], "by_temperature_w_per_m_k": {"100 K": 0.13, "150 K": 0.138, "200 K": 0.142, "250 K": 0.143, "300 K": 0.144, "400 K": 0.145, "500 K": 0.146, "600 K": 0.146}}, "dielectric_response": {"method": "Perturbation theory in r²SCAN+rVV10 by our DFT code, on one shifted k-point, with the ions' part from the harmonic modes at Γ. One soft mode can dominate that part in a cell.", "known_error": "These weren't checked against measurements, and defect levels in a quenched cell's gap can inflate them. In 99 chalcogenide cells the electronic constant was a median 6% above that of a method in VASP, and the static one 9%.", "electronic_dielectric_constant": 7.93, "static_dielectric_constant": 14.6, "mean_born_charges_e": {"Ge": 2.48, "Sb": 3.0, "Se": -1.29}}, "run_times": ["r²SCAN+rVV10 relaxation, perturbation theory with a field and Allen–Feldman sums in our DFT code (100 atoms): 1,241 s on 16 vCPUs (AMD EPYC)."]}